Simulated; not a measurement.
{"formula": "Y4PTe3", "space_group": "I4/mmm", "property": "plasma frequency and Fermi velocity", "method": {"name": "r²SCAN+rVV10", "program": "The DFT code and BoltzTraP2 26.3.1", "known_error": "In our tests on 28 metals, its plasma frequencies missed the measured ones by 13% in the median and were mostly too high, most of all in the magnets Fe and FeSn, at 1.7 and 2.6 times the measured."}, "notes": ["BoltzTraP2 interpolated the bands from 100 irreducible k-points. The sums over the Fermi surface are at 300 K, without spin–orbit coupling. The plasma frequency is Drude's, unscreened. All electrons are taken to have one mean free path λ, which isn't calculated. Correlations that make electrons heavier are left out."], "structure": {"cell": {"a": 6.017, "c": 12.168}, "sites": [["Y", "4c", 0, 0.5, 0], ["Y", "4e", 0, 0, 0.2215], ["P", "2a", 0, 0, 0], ["Te", "2b", 0, 0, 0.5], ["Te", "4d", 0, 0.5, 0.25]], "relaxed_in": "r²SCAN+rVV10", "starting_structure": "a calculated one from the Alexandria database"}, "values": {"plasma_frequency_eV": 4.39, "rms_fermi_velocity_1e5_m_per_s": 7.28, "resistivity_times_mean_free_path_1e-16_ohm_m2": 19.4, "lowest_plasma_frequency_eV": 2.42, "highest_plasma_frequency_eV": 5.1, "resistivity_times_mean_free_path_along_best_axis_1e-16_ohm_m2": 14.7, "resistivity_times_mean_free_path_along_worst_axis_1e-16_ohm_m2": 53.4}, "ground_state": {"method": "r²SCAN+rVV10", "program": "dft", "energy_above_hull_meV_per_atom": 79, "magnetic_order": "none"}, "notes_on_the_results": {"notes": ["The plasma frequency is 5.10 eV in the ab plane and 2.42 along c, with a root mean square of 4.39. On their own k-mesh, these sums have 0.38 states per eV and atom at the Fermi level.", "The resistivity times λ is 14.7 × 10⁻¹⁶ Ω m² in the ab plane and 53.4 along c, with a harmonic mean of 19.4."]}, "run_times": {"this_property": ["r²SCAN+rVV10 single point with band energies (8 atoms, 200 k-points, bands at 46 k-points): 10 s on 4 vCPUs (AMD EPYC).", "r²SCAN+rVV10 single point with band energies, 2 runs (8 atoms, 200 k-points): 8 s (bands at 100 k-points) and 12 s (bands at 320 k-points) on 16 vCPUs (Intel Xeon).", "BoltzTraP2, band interpolation and Boltzmann transport, 2 runs (8 atoms, 4 bands): 5 s (46 irreducible k-points) and 7 s (100 irreducible k-points) on 4 vCPUs (Intel Xeon).", "Together these used 6.8 vCPU-minutes."]}}